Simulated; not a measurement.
{"formula": "S", "space_group": "P3_221", "property": "lattice thermal conductivity", "of": {"temperature_K": 600}, "method": {"name": "the phonons' Boltzmann equation with three-phonon, four-phonon and isotope scattering, and wave-like tunnelling between branches, on forces from r²SCAN+rVV10", "program": "The DFT code, phono3py 4.13 and FourPhonon 1.3, with our own scripts for the force constants", "known_error": "In our tests near 300 K, some in PBEsol, crystals that were too anharmonic for this method or had imaginary modes came out at 0.3 to 4 times the measured value."}, "notes": ["Wavevectors q are in the reciprocal axes of the conventional cell.", "The remaining notes are on the crystal's structure and ground state.", "Another structure of this formula, a measured one (COD 9011362) in space group Fddd, made of separate S₈ molecules, lies 22 meV per atom below the crystal.", "The gap in r²SCAN+rVV10 is typically 20 to 30% too narrow, by our tests."], "caution": "Some of these results are doubtful; see the notes after them.", "structure": {"cell": {"a": 7.526, "c": 4.368}, "sites": [["S", "3a", 0.1132, 0, "2/3"], ["S", "6c", 0.234, 0.6888, 0.0953]], "relaxed_in": "r²SCAN+rVV10", "starting_structure": "a calculated one from the Materials Project"}, "values": {"conductivity_W_per_m_K": null}, "ground_state": {"method": "r²SCAN+rVV10", "program": "dft", "energy_above_hull_meV_per_atom": 22, "magnetic_order": "none"}, "notes_on_the_results": {"notes": ["The conductivity isn't settled, since at 600 K the calculated widths of its phonons are on average 44.0% of their frequencies, counting none as over 100%, and we trust this perturbation theory only up to 8%. Without four-phonon scattering, whose calculated rates are unsure once they are so high, the mean width would be 14.4%. The fitted force constants give no imaginary phonon.", "Much of the heat would pass by tunnelling between modes, which this method overestimates in a crystal of weakly bound layers, chains or molecules. The solution itself came to 1.17 W/(m K), as a mean over directions. That and the figures below may be far off, and count as no values. In our tests, crystals that were too anharmonic mostly came out at 0.4 to 0.9 times their measured conductivities, but CuI at 4 times. The force constants were fitted to the forces in 158 randomly displaced supercells.", "By direction, the solution came to 0.47 W/(m K) in the plane of a and b, and 2.57 along c. The lowest isn't settled, since much of it is tunnelling between modes, which this method overestimates across weakly bound layers or chains.", "The heat capacity is 1.68 MJ/(m³ K). In displacements as large as classical thermal motion's, the cubic forces are 25% of the harmonic ones. The strongest bonds set that figure, which says little of a loosely held atom. Over all the modes, most of which carry little heat, the phonons' widths are on average 44.0% of their frequencies, and would be 14.4% without four-phonon scattering. Four-phonon collisions make 49% of the scattering of those that carry the heat.", "Half of the heat is carried by phonons below 194 cm⁻¹, and nine tenths below 237, in a spectrum that reaches 498 and whose widest gap runs from 263 to 345. Half is carried by free paths of over 1.3 nm, in modes that hold 5.8% of the heat capacity. Half is carried by phonons that are faster than 3.0 km/s, and half by those that live longer than 0.33 ps. These medians follow whichever modes still carry the heat, so more scattering can raise them.", "By frequency, 65% of the heat is carried below 200 cm⁻¹, and from there, in steps of 50 cm⁻¹, the shares are 27, 2, 0 and 2%, with 3% above 400. By branch, counted from the lowest at each wavevector, the first 6 carry 1, 1, 0, 1, 1 and 1%, and the other 21 together 95%.", "These are the 8 modes with the largest shares of the heat on this mesh of 1,053 wavevectors, each with its number of equivalent wavevectors, its frequency, speed and lifetime, and their joint share: branch 15 at q = (4/9, 1/9, 5/13), ×12, 199 cm⁻¹, 3.9 km/s, 1.00 ps, 0.9%; branch 15 at q = (2/9, 2/9, 5/13), ×12, 199 cm⁻¹, 3.9 km/s, 0.97 ps, 0.9%; branch 15 at q = (2/9, 1/3, 5/13), ×12, 199 cm⁻¹, 3.9 km/s, 0.96 ps, 0.8%; branch 15 at q = (1/3, 2/9, 5/13), ×12, 199 cm⁻¹, 3.9 km/s, 0.95 ps, 0.8%; branch 15 at q = (1/9, 1/3, 5/13), ×12, 199 cm⁻¹, 3.9 km/s, 0.94 ps, 0.8%; branch 15 at q = (1/3, 1/9, 5/13), ×12, 199 cm⁻¹, 3.9 km/s, 0.91 ps, 0.8%; branch 15 at q = (1/9, 2/9, 5/13), ×12, 199 cm⁻¹, 3.9 km/s, 0.85 ps, 0.8%; branch 15 at q = (1/9, 1/9, 5/13), ×12, 199 cm⁻¹, 3.9 km/s, 0.84 ps, 0.7%. The modes nearest Γ also stand for the longer waves that the mesh misses, so their shares, and those of the lowest frequencies, depend on the mesh. The four-phonon rates are sampled at random, so the lifetime and share of a mode that is scattered mostly that way can be far off.", "It would be 136% higher without four-phonon scattering, the same with one isotope of each element, and 2% lower by relaxation times, which treat every collision as resisting the flow. The rise without four-phonon scattering is more than those collisions' share suggests, partly since it rests on modes with little other scattering, which are sampled coarsely. Tunnelling between modes gives 64% of it, or 0.75 W/(m K), which is left out of the shares of the heat above. In grains of 100 nm, whose walls scatter every phonon, it is 1.16 W/(m K), or 99% as much. Of the heat in those grains, tunnelling aside, half is carried below 194 cm⁻¹ and nine tenths below 238, and the lowest three branches carry 2%. Tunnelling isn't calculated again for the mean values without four-phonon scattering, with one isotope of each element and in grains, but is held at 0.75 W/(m K).", "By the fitted force constants, the lowest optical mode at Γ is 18 cm⁻¹; and the lowest mode of the waves that double the cell, at M, is 2 cm⁻¹. Under 40 cm⁻¹ the fit can be off by tens of cm⁻¹, and can hide a weak instability.", "At 600 K its phonons are strongly damped. Heat then also shifts their frequencies, which is left out, and can change the value by a third or more.", "In its harmonic spectrum, by frozen waves, a mode at Γ or on the zone's boundary is too soft, beside the calculation's noise, to be sure of its frequency or that it's real."]}, "run_times": {"this_property": ["Drawing of randomly displaced supercells: 1 s on 4 vCPUs (AMD EPYC).", "r²SCAN+rVV10 single point, 156 runs: from 5 s (27 atoms, 12 k-points) to 14 s (45 atoms, 9 k-points) on 16 vCPUs, summing to 21 min.", "r²SCAN+rVV10 single point, 6 runs (27 atoms, 2×2×2 k-mesh): 10 to 11 s each on 4 vCPUs (AMD EPYC), summing to 65 s.", "phono3py and FourPhonon, phonon Boltzmann transport with three-phonon scattering and randomly sampled four-phonon processes, after a fit of force constants to given forces (9 atoms, 1,053 three-phonon q-points): 4.1 min on 16 vCPUs (Intel Xeon).", "Together these used 6.8 vCPU-hours."]}}